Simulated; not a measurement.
{"film": "amorphous Ta₂O₅", "guest": "Hf", "method": "Plane-wave PAW DFT in our DFT code, at Γ, in fixed periodic cells with one added atom of the guest. Many starts were proposed by a learned potential, and r²SCAN found every structure here, with a cutoff of 330 eV, coarse grids and a held total spin. Energies are single points at those structures, with a free spin and the program's search for lower electronic states, in r²SCAN, r²SCAN+rVV10 and PBEsol at 570 eV, and in HSE06 and DD-PBE0 at 510 eV. (The cutoffs are smooth, and the program's warnings quote their upper ends, 10% higher.) Another method may prefer another site, spin or path than r²SCAN's. DD-PBE0 is PBE0 with 1/ε∞ of exact exchange, here 0.23. A full shell with a wide gap was tested for a magnetic state only in r²SCAN. There is no spin–orbit coupling, and no thermal or zero-point term. A cell's highest filled and lowest empty Kohn–Sham levels are given where they lie at the guest, shifted for its images, which can put them outside the gap.", "cells": "The film is modelled by 6 periodic cells, with no surface, which were chosen from 8 for a low energy and a wide gap. First the learned potential PET-MAD-S 1.6 quenched them from the melt at a median rate of about 70 K/ps, with springs to keep hot anions from pairing. r²SCAN, in an earlier build of our DFT code, then aged each by keeping whichever of over 100 local disturbances lowered it, and r²SCAN+rVV10 relaxed it to zero stress. This record uses 3 of them.", "check_against_measurements": "We found no measured energy of solution or charge level to check these against. Ten ions' bonds in silica, two silicate glasses and As₂Se₃ were a mean of 3.7% from those in X-ray absorption, and mostly too long, which missed our mark of 3%. The measured ions have compensating charges nearby, which these lack, and six are in a glass of another composition.", "known_errors": "Cells scatter by a median 0.14 eV, and in 10 trials another seed's first search moved the stablest energy by a mean of 0.15 eV (each about 6% of a typical one), and at worst by 0.65 eV. In cells four times as large, 9 energies at charge +1 moved by a mean of 0.02 eV (about 1%), 16 at +2 by 0.10 eV (2%), and 10 at higher charges by 0.25 eV (5%), and at worst by 0.53 eV. About a tenth of charged sites have a potential that is centred away from the guest, and can be further off. VASP's r²SCAN, at the same structures, differed from 21 energies of solution by a mean of 0.04 eV (1.5%). A search twice as hard found a site over 0.1 eV lower for 16 of 81 charges, and ended that much higher for 3. Real films have rarer and deeper sites, and other defects, than a few small cells do, and their density may differ.", "film_alone": {"atoms_in_a_cell": {"O": 75, "Ta": 30}, "density_g_per_cm3": 7.82, "r²SCAN_permittivity_at_Γ_as_a_median_of_three_cells": {"static": 22.33, "optical": 4.35}, "gap_at_Γ_eV": {"r²SCAN": 3.74, "r²SCAN+rVV10": 3.73, "PBEsol": 3.27, "HSE06": 4.81, "DD-PBE0": 5.39}}, "definitions": "An energy of solution is that of moving one atom from its own crystal (hcp Hf, relaxed in each semilocal method on a dense mesh), or from the vacuum, to the lowest site found in a cell. Any electrons go to or from the middle of that method's gap. A real contact sets another Fermi level, and each eV higher adds the charge × 1 eV, so a negative energy needn't mean that the metal dissolves. A charge is the whole cell's, and needn't be the guest's oxidation state. Its images are corrected by Kumagai and Oba's scheme. Charges from 0 to +4 were tried. A learned potential relaxed over 100 starts in a cell, in its voids and its bonds, and at each charge r²SCAN relaxed the lowest few and some others. In cell 1 r²SCAN also started from low sites found there for Zr, Mn and Sn. In cell 2 r²SCAN also started from low sites found there for Zr, Ru and Sn. In cell 3 r²SCAN also started from low sites found there for Ti, Mo and W. The guest replaces no atom, so a slow reaction with the film could end lower. A charge has values only if r²SCAN leaves no loose electron, hole or spin in the film in at least half of the cells, though the film's own bonds may take up or give a pair of electrons. A level under 0 or over the gap lies in a band. Two of the film's atoms count as bonded up to 0.33 Å over their covalent radii's sum, unless both are Si, Ge, B or P and they share two or more N, O or C neighbours. A bond is listed as broken or made only if their distance also changes by over 0.5 Å, and a metal's contacts with metals, Si or Ge aren't listed.", "stablest_charge_at_mid-gap": {"r²SCAN": "+4", "r²SCAN+rVV10": "+4", "PBEsol": "+4", "HSE06": "+4", "DD-PBE0": "+4"}, "its_mean_energy_of_solution_eV": {"from_its_crystal": {"r²SCAN": -7.68, "r²SCAN+rVV10": -7.84, "PBEsol": -7.07}, "from_the_free_atom": {"r²SCAN": -14.04, "r²SCAN+rVV10": -14.53, "PBEsol": -14.13, "HSE06": -14.48, "DD-PBE0": -14.41}}, "references'_moments_μB": {"the_free_atom": 2.0}, "methods_agree_on": {"the_sign_from_its_crystal": true, "the_sign_from_the_free_atom": true}, "by_charge": {"+4": {"mean_from_its_crystal_eV": {"r²SCAN": -7.68, "r²SCAN+rVV10": -7.84, "PBEsol": -7.07}, "mean_from_the_free_atom_eV": {"r²SCAN": -14.04, "r²SCAN+rVV10": -14.53, "PBEsol": -14.13, "HSE06": -14.48, "DD-PBE0": -14.41}, "r²SCAN_lowest_sites": {"cell 1": {"from_its_crystal_eV": -7.61, "charge_correction_in_that_eV": 1.09, "film's_bonds_changed": {"broken": {"Ta–O": 3}, "made": {"Ta–O": 3}}, "neighbours_Å": "O 2.06, O 2.06, O 2.13, O 2.13, O 2.17, O 2.18, O 2.49", "guest's_Bader_charge_e": 2.76, "cell's_moment_μB": 0, "atoms_within_3.6_Å_of_the_guest_xyz": "O 0.52 1.41 1.41; O -1.20 -1.39 -0.94; O 1.22 1.50 -0.89; O 1.06 -1.84 0.18; O -0.80 -0.54 1.95; O -1.33 1.65 -0.50; O 1.07 -0.65 -2.16; Ta 0.53 -2.38 -1.78; Ta 0.36 3.07 0.19; Ta 0.45 0.70 3.19; Ta 2.01 1.16 -2.65"}, "cell 2": {"from_its_crystal_eV": -7.38, "charge_correction_in_that_eV": 1.2, "film's_bonds_changed": {"broken": {"Ta–O": 12}, "made": {"Ta–O": 11}}, "neighbours_Å": "O 1.93, O 2.05, O 2.16, O 2.17, O 2.24, O 2.31, O 2.47", "guest's_Bader_charge_e": 2.74, "cell's_moment_μB": 0, "atoms_within_3.6_Å_of_the_guest_xyz": "O 0.40 -0.86 -1.68; O 1.89 0.47 0.66; O 0.41 2.02 -0.65; O -1.83 -0.87 0.79; O -1.83 0.90 -0.94; O 0.43 -2.09 0.88; O -1.10 1.37 1.74; Ta 2.36 2.18 0.07; Ta -1.35 2.94 -0.99; Ta -3.37 -0.24 -0.61; O 1.21 2.78 1.71; Ta -1.77 -2.93 1.03"}, "cell 3": {"from_its_crystal_eV": -8.05, "charge_correction_in_that_eV": 0.85, "film's_bonds_changed": {"broken": {"Ta–O": 3}, "made": {"Ta–O": 4}}, "neighbours_Å": "O 1.98, O 2.00, O 2.04, O 2.06, O 2.25, O 2.39", "guest's_Bader_charge_e": 2.76, "cell's_moment_μB": 0, "atoms_within_3.6_Å_of_the_guest_xyz": "O 0.03 -0.16 -1.97; O -1.73 -0.19 0.98; O 1.53 0.70 1.15; O -0.56 1.95 -0.35; O -0.22 -2.23 0.22; O 2.04 -1.18 -0.40; Ta 3.23 0.29 0.12; O -2.53 -1.93 -1.07; Ta 1.66 -3.09 0.09; O 1.75 -2.45 1.97"}}}}, "charges_with_no_value": {"0": "In r²SCAN an electron lies in the film, away from the guest, in most or all of the cells.", "+1": "In r²SCAN an electron lies in the film, away from the guest, in most or all of the cells.", "+2": "In r²SCAN an electron lies in the film, away from the guest, in most or all of the cells.", "+3": "In r²SCAN an electron lies in the film, away from the guest, in most or all of the cells."}, "run_times": ["the guest's starting places, by geometry alone, 3 runs: 5 s each on 4 vCPUs (AMD EPYC 9755).", "relaxations with a learned potential, and not DFT, 30 runs (106 atoms): 6 to 25 s each on one shared H100.", "relaxations at each charge, in r²SCAN at the searches' cutoff, in our DFT code, 3 runs (106 atoms): 67 to 95 s each on one H100.", "relaxations at each charge, in r²SCAN at the searches' cutoff, in our DFT code, 5 runs (106 atoms): 2 to 260 s each on 4 vCPUs (AMD EPYC 9755).", "relaxations of the film with the guest taken out, in r²SCAN at the searches' cutoff, in our DFT code, 5 runs (105 atoms): 62 to 242 s each on 4 vCPUs (AMD EPYC 9755).", "single points in r²SCAN, with the search for lower states, in our DFT code, 3 runs (105 atoms): 92 to 208 s each on 8 vCPUs (AMD EPYC 9755).", "single points in r²SCAN, then r²SCAN+rVV10, then PBEsol, with the search for lower states, in our DFT code, 6 runs (105 to 106 atoms): 105 to 273 s each on 8 vCPUs (AMD EPYC, AMD EPYC 9755).", "single points in HSE06, then DD-PBE0, with the search for lower states, in our DFT code, 3 runs (105 atoms): 15 to 18 s each on one H200.", "single points in HSE06, then DD-PBE0, with the search for lower states, in our DFT code, 3 runs (106 atoms): 17 to 23 s each on one H100.", "the free atom in r²SCAN, in our DFT code (1 atoms): 132 s on 8 vCPUs (AMD EPYC).", "the free atom in r²SCAN+rVV10, in our DFT code (1 atoms): 177 s on 8 vCPUs (AMD EPYC).", "the free atom in PBEsol, in our DFT code (1 atoms): 54 s on 8 vCPUs (AMD EPYC).", "the free atom in HSE06, in our DFT code (1 atoms): 108 s on 8 vCPUs (AMD EPYC).", "the free atom in DD-PBE0, in our DFT code (1 atoms): 129 s on 8 vCPUs (AMD EPYC 9755).", "the guest's own crystal, relaxed in r²SCAN, in our DFT code (2 atoms): 23 s on 8 vCPUs (AMD EPYC).", "the guest's own crystal, relaxed in r²SCAN+rVV10, in our DFT code (2 atoms): 26 s on 8 vCPUs (AMD EPYC).", "the guest's own crystal, relaxed in PBEsol, in our DFT code (2 atoms): 13 s on 8 vCPUs (AMD EPYC)."]}